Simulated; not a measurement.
{"formula": "Ge4Te3Se", "space_group": "P2/c", "property": "phonon spectrum", "method": {"name": "harmonic phonons by finite displacements in r²SCAN+rVV10", "program": "Our DFT code for the forces and phonopy 4.13 for the interpolation, with our own scripts for the force constants and sums", "known_error": "In our tests of r²SCAN, 11 of 136 crystals with a measured structure had an imaginary mode, and in 7 crystals whose lowest mode was at 20i to 73i cm⁻¹, VASP's lay within 9 cm⁻¹ of it."}, "notes": ["The force constants are from frozen waves at 8 distinct wavevectors, on a superlattice that is at least 14 Å across.", "The LO–TO splitting is from Born charges and ε∞ found by perturbation theory in our DFT code with r²SCAN.", "The zone's boundary is listed only where a wave doubles the cell.", "The dispersion's lines are in the reciprocal axes of the conventional cell, and run from Γ up to the wave that doubles the primitive cell. A point with * is interpolated, which is least sure for the lowest branches, and can make a real mode imaginary. At ζ = 0 the longitudinal modes have their shift for that direction.", "A negative frequency is an imaginary one.", "Wavevectors q are in the reciprocal axes of the conventional cell.", "The values leave out spin–orbit coupling."], "caution": "Some of these results are doubtful; see the notes after them.", "values": {"has_imaginary_modes": true, "most_imaginary_frequency_cm-1": -96, "most_imaginary_at": "Γ", "highest_frequency_cm-1": 191, "optical_frequencies_at_gamma_cm-1": [-96, -51, 10, 42, 47, 55, 61, 67, 68, 69, 72, 72, 74, 76, 78, 80, 80, 84, 86, 86, 92, 95, 96, 99, 106, 110, 111, 111, 111, 116, 118, 119, 119, 122, 125, 126, 128, 144, 144, 155, 156, 166, 170, 185, 189], "frequencies_at_zone_boundary_cm-1": {"q = (0, 1/2, 0)": [-71, -67, 28, 32, 40, 42, 55, 59, 64, 64, 65, 67, 73, 75, 77, 77, 80, 81, 82, 82, 84, 86, 86, 88, 98, 100, 107, 108, 109, 110, 111, 112, 115, 115, 118, 118, 141, 141, 145, 145, 149, 151, 158, 161, 166, 171, 183, 186], "q = (1/2, 0, 1/2)": [-47, -47, 41, 41, 44, 44, 55, 55, 60, 60, 66, 66, 69, 69, 75, 75, 78, 78, 81, 81, 85, 85, 89, 89, 94, 94, 101, 101, 106, 106, 109, 109, 122, 122, 125, 125, 128, 128, 132, 132, 147, 147, 156, 156, 166, 166, 189, 189], "q = (1/2, 1/2, 1/2)": [-44, -44, 54, 54, 58, 58, 61, 61, 62, 62, 64, 64, 69, 69, 72, 72, 75, 75, 85, 85, 87, 87, 91, 91, 98, 98, 106, 106, 112, 112, 114, 114, 118, 118, 124, 124, 140, 140, 141, 141, 149, 149, 155, 155, 175, 175, 184, 184], "q = (1/2, 1/2, 0)": [37, 39, 51, 51, 51, 55, 58, 60, 60, 64, 64, 66, 69, 72, 74, 76, 81, 82, 85, 88, 89, 91, 93, 94, 94, 96, 97, 98, 103, 103, 105, 106, 116, 117, 120, 126, 131, 133, 136, 140, 140, 147, 153, 158, 166, 176, 177, 181], "q = (0, 1/2, 1/2)": [42, 42, 47, 47, 55, 55, 58, 58, 63, 63, 68, 68, 70, 70, 77, 77, 81, 81, 86, 86, 91, 91, 91, 91, 95, 95, 97, 97, 102, 102, 107, 107, 119, 119, 120, 120, 134, 134, 135, 135, 147, 147, 152, 152, 172, 172, 180, 180], "q = (0, 0, 1/2)": [46, 46, 53, 53, 59, 59, 62, 62, 64, 64, 68, 68, 73, 73, 78, 78, 80, 80, 84, 84, 87, 87, 92, 92, 97, 97, 100, 100, 113, 113, 114, 114, 117, 117, 121, 121, 134, 134, 143, 143, 153, 153, 158, 158, 176, 176, 181, 181], "q = (1/2, 0, 0)": [47, 47, 48, 53, 56, 59, 61, 62, 64, 66, 67, 67, 74, 75, 76, 78, 81, 82, 82, 83, 86, 89, 91, 94, 96, 96, 98, 102, 110, 111, 114, 114, 118, 121, 122, 123, 134, 135, 137, 141, 154, 154, 163, 164, 168, 175, 181, 183]}, "dispersion_cm-1": {"(ζ, 0, 0)": {"ζ = 0": [-78, -51, 0, 0, 0, 42, 47, 55, 61, 67, 67, 69, 70, 72, 72, 76, 78, 79, 80, 83, 86, 86, 92, 95, 96, 99, 106, 106, 111, 111, 111, 116, 116, 119, 119, 120, 123, 126, 128, 144, 144, 148, 156, 159, 166, 170, 185, 189], "ζ = 1/4*": [-33, -5, 29, 32, 40, 48, 58, 58, 61, 64, 69, 71, 72, 74, 74, 76, 76, 81, 84, 84, 86, 91, 91, 95, 96, 100, 102, 103, 107, 109, 111, 112, 114, 120, 123, 124, 127, 128, 134, 146, 149, 153, 153, 164, 166, 174, 183, 188], "ζ = 1/2": [47, 47, 48, 53, 56, 59, 61, 62, 64, 66, 67, 67, 74, 75, 76, 78, 81, 82, 82, 83, 86, 89, 91, 94, 96, 96, 98, 102, 110, 111, 114, 114, 118, 121, 122, 123, 134, 135, 137, 141, 154, 154, 163, 164, 168, 175, 181, 183]}, "(0, ζ, 0)": {"ζ = 0": [-96, -51, 0, 0, 0, 10, 42, 47, 55, 61, 67, 68, 72, 72, 72, 74, 78, 80, 80, 82, 83, 86, 92, 94, 95, 96, 99, 108, 111, 111, 111, 114, 116, 118, 119, 122, 125, 126, 128, 131, 144, 155, 156, 165, 168, 170, 186, 189], "ζ = 1/4*": [-87, -55, 16, 20, 29, 39, 53, 55, 63, 64, 66, 67, 72, 73, 74, 75, 76, 78, 81, 82, 88, 89, 90, 92, 94, 94, 100, 101, 111, 112, 113, 113, 115, 117, 120, 126, 126, 130, 133, 140, 152, 152, 153, 164, 169, 171, 184, 189], "ζ = 1/2": [-71, -67, 28, 32, 40, 42, 55, 59, 64, 64, 65, 67, 73, 75, 77, 77, 80, 81, 82, 82, 84, 86, 86, 88, 98, 100, 107, 108, 109, 110, 111, 112, 115, 115, 118, 118, 141, 141, 145, 145, 149, 151, 158, 161, 166, 171, 183, 186]}, "(0, 0, ζ)": {"ζ = 0": [-78, -51, 0, 0, 0, 42, 47, 55, 61, 65, 67, 69, 72, 72, 74, 76, 77, 80, 80, 83, 86, 86, 92, 95, 96, 99, 106, 108, 111, 111, 111, 116, 116, 119, 119, 119, 123, 126, 128, 144, 144, 148, 156, 159, 166, 170, 185, 189], "ζ = 1/4*": [-28, 7, 26, 37, 40, 43, 57, 58, 62, 63, 63, 68, 68, 71, 76, 78, 80, 81, 83, 86, 88, 90, 90, 96, 100, 101, 104, 104, 108, 110, 110, 114, 115, 120, 122, 122, 123, 127, 133, 146, 148, 152, 156, 164, 169, 170, 185, 187], "ζ = 1/2": [46, 46, 53, 53, 59, 59, 62, 62, 64, 64, 68, 68, 73, 73, 78, 78, 80, 80, 84, 84, 87, 87, 92, 92, 97, 97, 100, 100, 113, 113, 114, 114, 117, 117, 121, 121, 134, 134, 143, 143, 153, 153, 158, 158, 176, 176, 181, 181]}}, "density_of_states": {"bin_width_cm-1": 10, "percent_of_modes": [0, 1, 1, 2, 4, 7, 10, 10, 9, 9, 9, 7, 6, 5, 5, 4, 3, 3, 4, 0], "percent_imaginary": 1.9}, "mean_frequency_cm-1": null, "zero_point_energy_meV_per_atom": null, "vibrational_entropy_J_per_K_mol_atoms": null, "isochoric_heat_capacity_J_per_K_mol_atoms": null}, "structure": {"cell": {"a": 7.178, "b": 8.523, "c": 7.197, "beta": 109.95}, "sites": [["Ge", "4g", 0.2473, 0.1483, 0.4917], ["Ge", "4g", 0.2679, 0.3413, 0.0157], ["Te", "2e", 0, 0.3722, 0.25], ["Te", "2e", 0, 0.8774, 0.25], ["Te", "2f", 0.5, 0.6231, 0.25], ["Se", "2f", 0.5, 0.1377, 0.25]], "relaxed_in": "r²SCAN+rVV10", "starting_structure": "a calculated one from the Alexandria database"}, "ground_state": {"method": "r²SCAN+rVV10", "program": "our DFT code", "energy_above_hull_meV_per_atom": 60, "magnetic_order": "none"}, "notes_on_the_results": {"notes": ["There are imaginary modes at 4 of the 8 wavevectors that were calculated. The lowest calculated mode is 96i cm⁻¹ at Γ. It has 60% of its kinetic energy on Ge, 21% on Te and 19% on Se. Ge moves furthest. So the crystal would distort at 0 K, unless zero-point motion prevents it. Heat can make such a structure stable, which harmonic phonons can't show.", "The optical frequencies at Γ are without the shift of the longitudinal modes, which takes none above the highest.", "The sums over the modes don't count as values, since they need every mode to be real. With every imaginary mode, which is 1.9% of all, taken as a real one of the same size, the sums over the zone give a mean frequency of 99 cm⁻¹, a zero-point energy of 18.5 meV per atom, and at 298 K an entropy of 46.1 and a heat capacity of 24.4 J/(K·mol of atoms).", "The remaining notes are on the crystal's structure and ground state.", "In r²SCAN+rVV10, a gap as narrow as this crystal's is often half the real one, or less."]}, "run_times": {"this_property": ["Our DFT code, r²SCAN+rVV10 single point, 115 runs: from 19 s (16 atoms, 128 k-points) to 2.2 min (32 atoms, 64 k-points) on 16 vCPUs (AMD EPYC), summing to 2.2 h.", "Our DFT code, r²SCAN DFPT permittivity and Born charges with their ground state (16 atoms, 120 k-points, further k-points of its own for the field's response): 9.6 min on 16 vCPUs (AMD EPYC).", "phonopy, phonon spectrum and thermal properties from given force constants (16 atoms): 3 s on 4 vCPUs (AMD EPYC).", "phonopy, phonon density of states from given force constants (16 atoms): 2 s on 4 vCPUs (AMD EPYC).", "phonopy, phonon dispersion from given force constants (16 atoms): 2 s on 4 vCPUs (AMD EPYC).", "Together these used 37 vCPU-hours."]}}